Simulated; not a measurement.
{"formula": "BaCrThN4", "space_group": "P2_1/m", "property": "electric field gradients and quadrupole couplings", "method": {"name": "r²SCAN", "program": "dft", "known_error": "In our tests on 74 crystals, 83 quadrupole couplings of various elements lay typically 10% from the measured ones, and within 25% four times in five, though small ones can be far off."}, "notes": ["The gradients are for atoms at rest. Vzz is the tensor's principal value of largest size. A coupling is the size of eQVzz/h, for the isotope's tabulated quadrupole moment Q (Stone, IAEA, INDC(NDS)-0833, 2021). A site's number counts its element's sites in the structure's order.", "Spin–orbit coupling is left out, which can move the gradients at and beside Th. In our tests it moved some heavy elements' by next to nothing, and Bi's in Bi₂Se₃ by over half.", "We haven't compared a gradient at Th with measurement, so the known error doesn't cover it.", "The remaining notes are on the crystal's structure and ground state.", "The gap in r²SCAN is typically 20 to 30% too narrow, by our tests."], "structure": {"cell": {"a": 5.927, "b": 5.608, "c": 7.482, "beta": 106.68}, "sites": [["Ba", "2e", 0.2208, 0.25, 0.425], ["Cr", "2e", 0.7283, 0.25, 0.8245], ["Th", "2e", 0.2674, 0.25, 0.9429], ["N", "2e", 0.9105, 0.25, 0.0471], ["N", "2e", 0.9141, 0.25, 0.6827], ["N", "4f", 0.4583, 0.5088, 0.2022]], "relaxed_in": "r²SCAN", "starting_structure": "a calculated one from the Alexandria database"}, "values": {"sites": {"Ba": {"Vzz_1e21_V_per_m2": 6.69, "asymmetry": 0.36, "isotope": "137Ba", "quadrupole_coupling_size_MHz": 38.2, "highest_NQR_line_MHz": 19.5}, "Cr": {"Vzz_1e21_V_per_m2": -4.29, "asymmetry": 0.01, "isotope": "53Cr", "quadrupole_coupling_size_MHz": 15.6, "highest_NQR_line_MHz": 7.78}, "Th": {"Vzz_1e21_V_per_m2": 31.2, "asymmetry": 0.7, "isotope": "229Th", "quadrupole_coupling_size_MHz": 2344, "highest_NQR_line_MHz": 652}, "N1": {"Vzz_1e21_V_per_m2": 1.23, "asymmetry": 0.62, "Vzz_axis": "along b", "isotope": "14N", "quadrupole_coupling_size_MHz": 0.607, "highest_NQR_line_MHz": 0.549}, "N2": {"Vzz_1e21_V_per_m2": -0.5, "asymmetry": 0.61, "Vzz_axis": "towards a neighbouring Cr", "isotope": "14N", "quadrupole_coupling_size_MHz": 0.246, "highest_NQR_line_MHz": 0.222}, "N3": {"Vzz_1e21_V_per_m2": -1.0, "asymmetry": 0.74, "Vzz_axis": "at 25° to its shortest bond (to Cr)", "isotope": "14N", "quadrupole_coupling_size_MHz": 0.493, "highest_NQR_line_MHz": 0.461}}}, "ground_state": {"method": "r²SCAN", "program": "dft", "energy_above_hull_meV_per_atom": 6, "magnetic_order": "none"}, "notes_on_the_results": {"notes": ["By Löwdin's projections, N1's p orbital along the axis of Vzz holds 1.33 electrons, and the two across it 1.33 each on average; N2's p orbital along the axis of Vzz holds 1.34 electrons, and the two across it 1.36 each on average; N3's p orbital along the axis of Vzz holds 1.33 electrons, and the two across it 1.35 each on average. These counts move charge from anions to cations, so they compare only between sites with like neighbours, and to about 0.03 electron. In our tests an imbalance of under 0.2 electron followed the gradient poorly."]}, "run_times": {"this_property": ["r²SCAN single point with electric field gradients (14 atoms, 160 k-points): 33 s on 4 vCPUs (Intel Xeon).", "r²SCAN single point (14 atoms, 160 k-points): 42 s on 4 vCPUs (Intel Xeon).", "Together these used 5.0 vCPU-minutes."]}}